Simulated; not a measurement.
{"formula": "AgSb2TeSe3", "space_group": "R-3m", "property": "Mössbauer parameters", "of": {"nucleus": "121Sb"}, "method": {"name": "r²SCAN+rVV10", "program": "dft", "known_error": "In our tests its isomer shifts missed 16 measured ones by 0.5 mm/s on average, and its quadrupole couplings missed 83 measured ones of various elements, three of them Sb's, by 10% in the median."}, "notes": ["The parameters are for atoms at rest. Velocities are for the γ ray of 37.13 keV. The coupling is eQVzz, for the ground level's tabulated quadrupole moment Q of −543 mb (Stone, IAEA, INDC(NDS)-0833, 2021). A site's number counts its element's sites in the structure's order.", "The isomer shift is against InSb, from the density at the nucleus by a straight line that is fitted to the measured shifts of 16 sites. In our tests that line put InSb itself at +0.47 mm/s, and not at zero. How well it ranks similar crystals hasn't been tested.", "Spin–orbit coupling is left out, which can move the gradients at and beside Sb and Te. In our tests it moved some heavy elements' by next to nothing, and Bi's in Bi₂Se₃ by over half."], "structure": {"cell": {"a": 8.225, "c": 20.486}, "sites": [["Ag", "6c", 0, 0, 0.3946], ["Sb", "3a", 0, 0, 0], ["Sb", "9d", 0.5, 0, 0.5], ["Te", "6c", 0, 0, 0.2577], ["Se", "18h", 0.1578, 0.8422, 0.0876]], "relaxed_in": "r²SCAN+rVV10", "starting_structure": "a calculated one from the Alexandria database"}, "values": {"sites": {"Sb1": {"isomer_shift_mm_per_s": -8.15, "quadrupole_coupling_mm_per_s": 0.16, "Vzz_1e21_V_per_m2": -0.37, "asymmetry": 0, "Vzz_axis": "along c"}, "Sb2": {"isomer_shift_mm_per_s": -5.54, "quadrupole_coupling_mm_per_s": 2.32, "Vzz_1e21_V_per_m2": -5.29, "asymmetry": 0.04, "Vzz_axis": "towards a neighbouring Te"}}, "mean_isomer_shift_mm_per_s": -6.19}, "ground_state": {"method": "r²SCAN+rVV10", "program": "dft", "energy_above_hull_meV_per_atom": 78, "magnetic_order": "none"}, "notes_on_the_results": {"notes": ["By Löwdin's projections, Sb1's valence shell holds 1.95 s and 2.39 p electrons, of which the p orbital along the axis of Vzz holds 0.80 electrons, and the two across it 0.79 each on average; Sb2's valence shell holds 1.85 s and 2.56 p electrons, of which the p orbital along the axis of Vzz holds 0.91 electrons, and the two across it 0.83 each on average. These counts move charge from anions to cations, so they compare only between sites with like neighbours, and to about 0.03 electron. In our tests an imbalance of under 0.2 electron followed the gradient poorly. In a few test crystals an s electron was worth about −19 mm/s of shift, and a p electron +1."]}, "run_times": {"this_property": ["r²SCAN+rVV10 single point with electric field gradients, 2 runs (14 atoms): 14 s (6×6×6 k-mesh) and 21 s (8×8×8 k-mesh) on 16 vCPUs (AMD EPYC).", "r²SCAN+rVV10 single point (14 atoms, 6×6×6 k-mesh): 21 s on 16 vCPUs (AMD EPYC).", "Together these used 15 vCPU-minutes."]}}